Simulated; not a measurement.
{"formula": "CdC2H3PO3·H2O", "space_group": "Pmn2_1", "property": "spin–orbit splittings at the band edges", "method": {"name": "r²SCAN with spin–orbit coupling", "program": "dft", "known_error": "In our tests on 11 semiconductors with no atom heavier than tellurium, r²SCAN's split-off energies were typically 5% under the measured ones (in Carrier and Wei, arXiv:cond-mat/0403409), while its gaps are usually too narrow, and its spin splittings have had only one test against measurement (Sakano et al., arXiv:1205.3005)."}, "notes": ["The bands, and so the gap, were made self-consistent with spin–orbit coupling, with no atom moved.", "Coordinates of k are in the reciprocal axes of the conventional cell.", "The remaining notes are on the crystal's structure and ground state.", "The gap in r²SCAN+rVV10 is typically 20 to 30% too narrow, by our tests."], "caution": "The crystal's structure or ground state is in some doubt; see the notes after the results.", "values": {"r²SCAN_gap_without_the_coupling_eV": 4.57, "r²SCAN_gap_with_the_coupling_eV": 4.57, "valence_top_at": "zone-boundary point k = (0, 0.5, 0)", "conduction_bottom_at": "Γ", "valence_spin_splitting_meV": 0, "valence_spin_splitting_coefficient_α_eV_Å": "under 0.05", "conduction_spin_splitting_meV": 0, "conduction_spin_splitting_coefficient_α_eV_Å": "under 0.05"}, "structure": {"cell": {"a": 5.8, "b": 8.842, "c": 5.05}, "sites": [["Cd", "2a", 0, 0.039, 0], ["H", "2a", 0, 0.407, 0.2966], ["H", "2a", 0, 0.5965, 0.1406], ["H", "2a", 0, 0.5283, 0.7352], ["H", "4b", 0.1333, 0.2013, 0.5482], ["C", "2a", 0, 0.5289, 0.3195], ["C", "2a", 0, 0.5958, 0.5556], ["P", "2a", 0, 0.7972, 0.5768], ["O", "2a", 0, 0.2094, 0.6662], ["O", "2a", 0, 0.8567, 0.2966], ["O", "4b", 0.2129, 0.8517, 0.7371]], "relaxed_in": "r²SCAN+rVV10", "starting_structure": "a measured one from the Crystallography Open Database"}, "ground_state": {"method": "r²SCAN+rVV10", "program": "dft", "energy_above_hull_meV_per_atom": 140, "magnetic_order": "none"}, "notes_on_the_results": {"notes": ["Without the coupling, neither edge is a threefold level that lies clear of the other bands, so no split-off energy is given.", "Spins at the valence edge: the band's two branches lie within 1 meV of each other. Near the zone-boundary point k = (0, 0.5, 0) they have no splitting that is linear in k, or one with a coefficient under 0.05 eV Å. The fit gives about 0.008, which is too small to be resolved here.", "Spins at the conduction edge: the band's two branches lie within 1 meV of each other. Near Γ they have no splitting that is linear in k, or one with a coefficient under 0.05 eV Å. The fit gives about 0.009, which is too small to be resolved here.", "The remaining notes are on the crystal's structure and ground state.", "The crystal's relaxation moved far from the starting structure.", "Its volume ends 10% smaller and its cell's b ends 10% shorter than in the measured structure from which it began. The calculation leaves out thermal and zero-point expansion."]}, "run_times": {"this_property": ["r²SCAN single point (26 atoms, 36 k-points): 15 s on 4 vCPUs (AMD EPYC).", "r²SCAN single point (26 atoms, 150 k-points): 11 s on 16 vCPUs (AMD EPYC).", "r²SCAN single point with band energies (26 atoms, 36 k-points, bands at 49 k-points): 10 s on 16 vCPUs (AMD EPYC).", "r²SCAN single point with band energies (26 atoms, 36 k-points, bands at 8 k-points): 15 s on 4 vCPUs (AMD EPYC).", "r²SCAN+SOC single point with band energies (26 atoms, 36 k-points, with a search for the band edges over many further k-points): 66 s on 16 vCPUs (AMD EPYC).", "Together these used 25 vCPU-minutes."]}}